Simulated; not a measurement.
{"formula": "Rb3Pm3ThSe8", "space_group": "R-3m", "property": "band gap", "method": {"name": "HSE06, without phonons or spin–orbit coupling, but for the values that name the coupling", "program": "our DFT code", "known_error": "In our tests on six semiconductors with 4f electrons in the core, HSE06's gap was narrower than the measured one, mostly an edge of absorption, by 0.35 eV on average and by up to 0.6."}, "notes": ["Real 4f levels can lie within the gap, and absorb light below it.", "The remaining notes are on the crystal's structure and ground state.", "Pm is calculated as trivalent, with its 4f electrons held in the core, so their moment and levels are left out. Its PAW file is pslibrary's, regenerated with an added f projector that was set by agreement with VASP.", "The ground state's values with spin–orbit coupling are our DFT code's without it, plus the changes that VASP finds in r²SCAN, since our DFT code can't add it with our PAW files that hold 4f electrons in the core."], "caution": "The crystal's structure or ground state is in some doubt; see the notes after the results.", "structure": {"cell": {"a": 8.568, "c": 24.002}, "sites": [["Rb", "9d", 0.5, 0, 0.5], ["Pm", "9e", 0.5, 0, 0], ["Th", "3a", 0, 0, 0], ["Se", "6c", 0, 0, 0.2664], ["Se", "18h", 0.1651, 0.8349, 0.0662]], "relaxed_in": "r²SCAN+rVV10", "starting_structure": "a calculated one from the Alexandria database"}, "values": {"band_gap_eV": 2.75, "gap_type": "direct", "valence_top_at": "Γ", "conduction_bottom_at": "Γ", "least_direct_gap_eV": 2.75, "band_gap_with_spin_orbit_eV": 2.6, "least_direct_gap_with_spin_orbit_eV": 2.6}, "ground_state": {"method": "r²SCAN+rVV10", "program": "our DFT code", "energy_above_hull_meV_per_atom": 18, "band_gap_eV": 2.3, "band_gap_with_spin_orbit_eV": 2.16, "magnetic_order_without_4f_moments": "none"}, "notes_on_the_results": {"notes": ["The gap with spin–orbit coupling is HSE06's, less the 0.15 eV that the coupling takes from the gap in VASP's r²SCAN on this structure. That is only an estimate, and may be too wide, since VASP's band edges weren't searched for. The least direct gap with it is estimated in the same way. The coupling can't be added in our DFT code, since our PAW files with 4f electrons in the core are only scalar-relativistic.", "The remaining notes are on the crystal's structure and ground state.", "The ground state's band edges weren't searched for again with spin–orbit coupling, so its gap with that may be too wide."]}, "run_times": {"this_property": ["Our DFT code, HSE06 single point with band energies (15 atoms, 25 k-points, bands at 3 k-points): 3.2 min on 16 vCPUs (Intel Xeon)."]}}